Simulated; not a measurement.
{"formula": "Rb2U2O7", "space_group": "P2_1/c", "property": "lattice thermal conductivity", "of": {"temperature_K": 600}, "method": {"name": "the phonons' Boltzmann equation with three-phonon, four-phonon and isotope scattering, and wave-like tunnelling between branches, on forces from r²SCAN", "program": "The DFT code, phono3py 4.13 and FourPhonon 1.3, with our own scripts for the force constants", "known_error": "In our tests near 300 K, some in PBEsol, crystals that were too anharmonic for this method or had imaginary modes came out at 0.3 to 4 times the measured value."}, "notes": ["An element's sites are numbered in the order in which the structure lists them.", "Wavevectors q are in the reciprocal axes of the conventional cell.", "The vibrations are calculated without spin–orbit coupling, which can shift them with such heavy atoms.", "The remaining notes are on the crystal's structure and ground state.", "A real form can lie above another if it is made at high pressure or temperature. DFT can also misrank two forms, as r²SCAN puts rutile above anatase, and hcp Co above bcc.", "Where empty 5f levels set the gap, that in r²SCAN can be far narrower than a hybrid functional's, and we haven't tested it against measurement.", "With spin–orbit coupling a gap in r²SCAN is usually too narrow, so it needn't be nearer the real one than the gap without."], "caution": "Some of these results are doubtful; see the notes after them.", "structure": {"cell": {"a": 7.382, "b": 8.045, "c": 6.99, "beta": 108.72}, "sites": [["Rb", "4e", 0.4932, 0.1195, 0.2268], ["U", "4e", 0.0067, 0.6217, 0.7776], ["O", "2a", 0, 0, 0], ["O", "4e", 0.0153, 0.6387, 0.1092], ["O", "4e", 0.2587, 0.1371, 0.8087], ["O", "4e", 0.2729, 0.6193, 0.8665]], "relaxed_in": "r²SCAN", "starting_structure": "a measured one from the Crystallography Open Database"}, "values": {"conductivity_W_per_m_K": null}, "ground_state": {"method": "r²SCAN", "program": "dft", "energy_above_hull_meV_per_atom": 12, "magnetic_order": "none"}, "notes_on_the_results": {"notes": ["The conductivity isn't settled, since at 600 K the calculated widths of its phonons are on average 24.3% of their frequencies, counting none as over 100%, and we trust this perturbation theory only up to 8%. Without four-phonon scattering, whose calculated rates are unsure once they are so high, the mean width would be 14.3%. The fitted force constants give no imaginary phonon.", "The solution itself came to 0.82 W/(m K), as a mean over directions. That and the figures below may be far off, and count as no values. In our tests, crystals that were too anharmonic mostly came out at 0.4 to 0.9 times their measured conductivities, but CuI at 4 times. The force constants were fitted to the forces in 70 randomly displaced supercells, with Born charges found by perturbation theory with r²SCAN.", "By direction, the solution came to 0.73 W/(m K) along a, 0.77 along b and 0.97 along c, and its principal values are 0.71, 0.77 and 0.98. The lowest lies 2° from the normal to b and c.", "The heat capacity is 2.19 MJ/(m³ K). In displacements as large as classical thermal motion's, the cubic forces are 22% of the harmonic ones. The strongest bonds set that figure, which says little of a loosely held atom. Over all the modes, most of which carry little heat, the phonons' widths are on average 24.3% of their frequencies, and would be 14.3% without four-phonon scattering. Four-phonon collisions make 42% of the scattering of those that carry the heat.", "Half of the heat is carried by phonons below 268 cm⁻¹, and nine tenths below 829, in a spectrum that reaches 885 and whose widest gap runs from 600 to 725. Half is carried by free paths of over 0.63 nm, in modes that hold 3.7% of the heat capacity. Half is carried by phonons that are faster than 2.3 km/s, and half by those that live longer than 0.30 ps. These medians follow whichever modes still carry the heat, so more scattering can raise them.", "By frequency, in steps of 100 cm⁻¹ from zero, the shares of the heat are 37, 9, 7, 5, 6, 4, 0, 12 and 19%. By branch, counted from the lowest at each wavevector, the first 6 carry 3, 9, 8, 3, 2 and 2%, and the other 60 together 73%.", "These are the 8 modes with the largest shares of the heat on this mesh of 343 wavevectors, each with its number of equivalent wavevectors, its frequency, speed and lifetime, and their joint share: branch 3 at q = (1/7, 0, 0), ×2, 23 cm⁻¹, 3.2 km/s, 5.3 ps, 2.2%; branch 66 at q = (1/7, 1/7, 0), ×4, 835 cm⁻¹, 12 km/s, 0.41 ps, 2.0%; branch 2 at q = (1/7, 0, 0), ×2, 16 cm⁻¹, 2.4 km/s, 7.8 ps, 1.8%; branch 3 at q = (1/7, 0, −1/7), ×2, 35 cm⁻¹, 4.0 km/s, 1.9 ps, 1.3%; branch 3 at q = (0, 0, 1/7), ×2, 36 cm⁻¹, 4.5 km/s, 1.3 ps, 1.1%; branch 66 at q = (1/7, 1/7, 1/7), ×4, 829 cm⁻¹, 8.6 km/s, 0.41 ps, 1.1%; branch 2 at q = (1/7, 1/7, 0), ×4, 21 cm⁻¹, 2.4 km/s, 2.7 ps, 1.1%; branch 66 at q = (1/7, 0, −1/7), ×2, 807 cm⁻¹, 14 km/s, 0.30 ps, 1.0%. The modes nearest Γ also stand for the longer waves that the mesh misses, so their shares, and those of the lowest frequencies, depend on the mesh. The four-phonon rates are sampled at random, so the lifetime and share of a mode that is scattered mostly that way can be far off.", "It would be 42% higher without four-phonon scattering, the same with one isotope of each element, and the same by relaxation times, which treat every collision as resisting the flow. Tunnelling between modes gives 65% of it, or 0.54 W/(m K), which is left out of the shares of the heat above. In grains of 100 nm, whose walls scatter every phonon, it is 0.81 W/(m K), or 99% as much. That includes 0.54 W/(m K) of tunnelling, which was calculated again with the walls' scattering added to the modes' widths. Of the heat in those grains, tunnelling aside, half is carried below 271 cm⁻¹ and nine tenths below 829, and the lowest three branches carry 19%. With tunnelling, the conductivity within such a grain is 0.72 W/(m K) along a, 0.77 along b and 0.97 along c. Tunnelling isn't calculated again for the mean values without four-phonon scattering and with one isotope of each element, but is held at 0.54 W/(m K).", "By the fitted force constants, the lowest optical mode at Γ is 25 cm⁻¹, with 49% of its kinetic energy on O (33% on O1), 35% on U and 16% on Rb; and the lowest mode of the waves that double the cell, at q = (0, 1/2, 1/2), is 11 cm⁻¹, with 52% of its kinetic energy on U, 36% on O (24% on O1) and 12% on Rb. Under 40 cm⁻¹ the fit can be off by tens of cm⁻¹, and can hide a weak instability. A mode can be low because its atoms are heavy, so these shares needn't show which atom is held most loosely.", "At 600 K its phonons are strongly damped. Heat then also shifts their frequencies, which is left out, and can change the value by a third or more.", "In its harmonic spectrum, by frozen waves, a mode at Γ or on the zone's boundary is too soft, beside the calculation's noise, to be sure of its frequency or that it's real.", "The remaining notes are on the crystal's structure and ground state.", "The crystal lies 12 meV per atom above another structure of this formula, one built by analogy with a form of Ba₂U₂O₇, in space group Imma."]}, "run_times": {"this_property": ["Drawing of randomly displaced supercells: 2 s on 4 vCPUs (AMD EPYC).", "r²SCAN single point, 74 runs: from 7 s (66 atoms, 4 k-points) to 45 s (110 atoms, 2×2×2 k-mesh) on 16 vCPUs (AMD EPYC), summing to 23 min.", "r²SCAN DFPT permittivity and Born charges with their ground state (22 atoms, 40 k-points, 48-point k-mesh for the field's response in a reduced basis): 4.3 min on 16 vCPUs (AMD EPYC).", "phono3py and FourPhonon, phonon Boltzmann transport with three-phonon scattering and randomly sampled four-phonon processes, after a fit of force constants to given forces (22 atoms, 343 three-phonon q-points): 9.1 min on 16 vCPUs (AMD EPYC).", "Together these used 9.8 vCPU-hours."]}}